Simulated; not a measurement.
{"formula": "UAs", "space_group": "Pm-3m", "property": "relaxed structure and formation energy", "method": {"name": "r²SCAN", "program": "dft", "known_error": "On compounds of Pa to Cm in our tests, with or without rVV10, it missed over 50 measured formation enthalpies by 0.07 to 0.08 eV per atom and 147 volumes by 2.2% on average. Its competing phases and elements may have used any of our builds. Put on one zero, their energies agreed within 0.13 meV per atom in nine of ten, but about one magnetic run in fifty ended in another state."}, "notes": ["A learned potential took the relaxation's first steps, and DFT finished it. No distortion of lower symmetry was looked for, except any that an order of spins or orbitals brings, so the crystal may be unstable against one.", "The hull is built from a list of measured and predicted phases of these elements, in the same method. Most of those were relaxed by a learned potential and then loosely by DFT, which in a few left the potential's cell as it was.", "In our tests the cohesive energies of Th to Cm missed by up to 1 eV per atom.", "The states at the Fermi level are averaged over about 0.1 eV.", "A real form can lie above another if it is made at high pressure or temperature. DFT can also misrank two forms, as r²SCAN puts rutile above anatase, and hcp Co above bcc.", "A partly filled 5f shell has several states in r²SCAN, and a calculation can end in one that is up to 0.1 eV per atom above the lowest, with another gap and another ranking of the magnetic orders. In our tests, r²SCAN's volumes for metals with moments on uranium ran from 4% too small to 7% too large.", "The moments on uranium are the spins alone, without the orbital moment, which opposes the spin and is usually as large or larger. The real moments on uranium, and their order, may be quite different, and in many such metals they vanish.", "Uranium has no stable isotope, so this crystal is radioactive.", "r²SCAN can give a metal moments that are too large, or that the real one lacks, and can choose the wrong order."], "caution": "Some of these results are doubtful; see the notes after them.", "structure": {"cell": {"a": 3.54}, "sites": [["U", "1a", 0, 0, 0], ["As", "1b", 0.5, 0.5, 0.5]], "relaxed_in": "r²SCAN", "before_relaxation": {"source": "a calculated one from the Materials Project", "space_group": "Pm-3m", "cell": {"a": 3.506}, "sites": [["U", "1a", 0, 0, 0], ["As", "1b", 0.5, 0.5, 0.5]]}}, "values": {"formation_energy_eV_per_atom": -0.943, "energy_above_hull_meV_per_atom": 259, "cohesive_energy_eV_per_atom": 5.11, "band_gap_eV": 0.0, "states_at_fermi_level_per_eV_per_atom": 0.22, "unenhanced_sommerfeld_coefficient_mJ_per_K2_per_mol_of_atoms": 0.51, "density_g_per_cm3": 11.71, "volume_Å3_per_atom": 22.19, "magnetic_order": "ferromagnetic", "kind_of_order_is_decided_in_this_method": true, "net_moment_μB_per_formula_unit": 2.98, "formation_energy_with_spin_orbit_eV_per_atom": -0.94, "band_gap_with_spin_orbit_eV": 0.0, "states_at_fermi_level_with_spin_orbit_per_eV_per_atom": null, "dimensions_of_bonding": 3, "is_polar": false, "nearest_neighbours_Å": {"U–As": 3.07}, "neighbours": {"U": "8 As at 3.07 Å and 6 U at 3.54 Å [UAs₈ cube]", "As": "8 U at 3.07 Å"}, "lowest_mixture_of_other_formulas": [{"formula": "U4As3", "space_group": "I-43d", "share_of_atoms": 0.5, "formation_energy_eV_per_atom": -0.848, "structure_is_by_analogy": true}, {"formula": "U3As4", "space_group": "I-43d", "share_of_atoms": 0.5, "formation_energy_eV_per_atom": -1.077, "structure_is_from": "the Materials Project"}], "energy_above_that_mixture_meV_per_atom": 19}, "measured": ["Measured on UAs (Fm-3m): Sommerfeld coefficient 26.6 mJ/(K²·mol of atoms).", "Measured on UAs (Fm-3m): band gap 0 eV (a metal, no gap).", "Measured on UAs (Fm-3m): cohesive energy 1046 kJ/mol (heats of formation).", "Measured on UAs (Fm-3m): cohesive energy 1046 kJ/mol, or 5.421 eV per atom (heats of formation).", "Measured on UAs (NaCl type, Fm-3m): density 10.81 g/cm³.", "Measured on UAs (Fm-3m): formation enthalpy -234.3 kJ/mol (298 K).", "Measured on UAs (Fm-3m): formation enthalpy -234.3 kJ/mol (298.15 K, National Bureau of Standards selected thermochemical value).", "Measured on UAs (Fm-3m): volume 23.96 Å³/atom (diffraction)."], "notes_on_the_results": {"notes": ["The values with spin–orbit coupling rest on a further run, with no atom moved and the spins started along c. All the others leave it out. With Pa to Cm we haven't tested the coupling's effect on the formation energy against measurement, and it can differ much between functionals and between programs. The states vary steeply with energy near the Fermi level, so their average can be far from the density at that level itself.", "Through its 8 As, U shares faces with 6 U, edges with 12 U, and corners with 8 U.", "The formation energy is relative to α-U and black As (not its usual form).", "The crystal lies 259 meV per atom above another structure of this formula, one from the Materials Project in space group R-3m. That structure has a formation energy of −1.202 eV per atom and 25.6 Å³ per atom, and is listed with 2 atoms in its primitive cell. On its own mesh of k-points, that structure's gap is zero in r²SCAN (a full calculation may find another magnetic order, and a gap that differs by about 1 eV).", "The relaxed crystal is itself among the listed phases, one from the Materials Project, and the Materials Project or the COD lists a sample in its space group.", "It has no gap, as the valence and conduction bands overlap, by at least 0.38 eV. DFT can miss strong correlation in the 5f bands of uranium, so the real states at the Fermi level may be quite different.", "With spin–orbit coupling it has no gap, as the valence and conduction bands, of both spins together, overlap by at least 0.19 eV. Without it there is none, as they overlap by at least 0.38 eV. The two overlaps come from different k-points, so a change in them needn't all be the coupling's."]}, "run_times": {"relaxation_and_ground_state": ["r²SCAN single point, 7 runs: from 4 s (2 atoms, 256 k-points, spin-polarised) to 24 s (8 atoms, 484 k-points, spin-polarised) on 4 vCPUs (AMD EPYC), summing to 69 s.", "r²SCAN relaxation, 3 runs (spin-polarised): from 37 s (2 atoms, 2,000 k-points, 5 steps) to 53 s (4 atoms, 432 k-points, 5 steps) on 4 vCPUs (AMD EPYC), summing to 2.2 min.", "r²SCAN relaxation, 2 runs (spin-polarised): 49 s (8 atoms, 256 k-points, 6 steps) and 59 s (4 atoms, 2,352 k-points, 4 steps) on 16 vCPUs (AMD EPYC).", "r²SCAN single point, 3 runs (4 atoms, spin-polarised, light settings): from 6 s (9×9×9 k-mesh) to 16 s (864 k-points) on 4 vCPUs (AMD EPYC), summing to 35 s.", "r²SCAN single point with band energies, 4 runs (2 atoms, 4,394 k-points, spin-polarised): from 12 s (bands at 37 k-points) to 14 s (bands at 35 k-points) on 4 vCPUs (AMD EPYC), summing to 53 s.", "r²SCAN single point with density of states (2 atoms, 3,456 k-points, spin-polarised): 12 s on 4 vCPUs (AMD EPYC).", "r²SCAN+SOC single point with density of states (2 atoms, 3,456 k-points): 20 s on 4 vCPUs (AMD EPYC).", "r²SCAN+SOC single point with band energies (2 atoms, 3,456 k-points, bands at 12 k-points): 20 s on 4 vCPUs (AMD EPYC).", "Together these used 51 vCPU-minutes."]}}